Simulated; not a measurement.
{"formula": "Ag2SiS3", "space_group": "Cc", "property": "band gap", "method": {"name": "HSE06, without phonons or spin–orbit coupling, but for the values that name the coupling", "program": "dft", "known_error": "In our tests on 80 compounds of Cu or Ag, HSE06 missed the measured gap by 0.35 eV on average, and was usually too narrow."}, "notes": ["HSE06's band edges were sought on its k-mesh, at points where the ground state's bands lie at or near their edges, and where its own levels pointed to a narrower gap. So a place that symmetry doesn't fix is usually taken from those bands, and is only rough.", "Coordinates of k are in the reciprocal axes of the conventional cell."], "caution": "The crystal's structure or ground state is in some doubt; see the notes after the results.", "values": {"band_gap_eV": 2.49, "gap_type": "indirect", "valence_top_at": "near k = (0.56, 0.15, −0.14)", "conduction_bottom_at": "Γ", "least_direct_gap_eV": 2.55, "least_direct_gap_at": "Γ", "band_gap_with_spin_orbit_eV": 2.47}, "structure": {"cell": {"a": 6.601, "b": 12.344, "c": 6.428, "beta": 103.86}, "sites": [["Ag", "4a", 0, 0.0999, 0], ["Ag", "4a", 0.0319, 0.2621, 0.5146], ["Si", "4a", 0.4778, 0.0792, 0.4841], ["S", "4a", 0.1036, 0.4399, 0.3373], ["S", "4a", 0.1292, 0.282, 0.9156], ["S", "4a", 0.1543, 0.0806, 0.4098]], "relaxed_in": "r²SCAN", "starting_structure": "a calculated one from the Open Quantum Materials Database"}, "ground_state": {"method": "r²SCAN", "program": "dft", "energy_above_hull_meV_per_atom": 14, "band_gap_eV": 1.82, "magnetic_order": "none"}, "notes_on_the_results": {"notes": ["The gap with spin–orbit coupling is HSE06's, less the 0.02 eV that the coupling takes from the gap in r²SCAN on this structure.", "The remaining notes are on the crystal's structure and ground state.", "Started from a learned potential's guess instead, DFT relaxes the crystal into another form, with space group Cc and 20.89 Å³ per atom, which is 10 meV per atom lower.", "Another structure of this formula, one from the Materials Project in space group P2_1/c, lies 11 meV per atom below the crystal."]}, "run_times": {"this_property": ["HSE06 single point with band energies (12 atoms, 36 k-points, bands at 4 k-points): 35 s on 16 vCPUs (AMD EPYC).", "r²SCAN+SOC single point with band energies (12 atoms, 36 k-points, with a search for the band edges over many further k-points): 39 s on 16 vCPUs (AMD EPYC).", "Together these used 20 vCPU-minutes.", "Of these, the runs added for a study of the band edges with spin–orbit coupling (methods run: r²SCAN+SOC) used 10 vCPU-minutes.", "A calculation may also rest on runs that weren't added for it."]}}